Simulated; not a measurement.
{"step": "Cu(dmap)2* → Cu(CH3N(CH3)CH2C(CH3)O)(dmap)* + H*", "abbreviations": {"dmap": "1-dimethylamino-2-propoxide, C5H12NO"}, "face": "θ-CuAl₂(001)", "about": "Part of a network of reactions for the thermal atomic layer deposition of CuAl2 on itself. The slab was cut from the crystal at rev-vdW-DF2's lattice (a = 6.044, c = 4.870 Å), and is 7.1 Å thick, with its lowest 55% of atoms held and Al outermost. In rev-vdW-DF2 it had the lowest surface energy of 29 endings of 9 low-index faces that aren't polar, each in its smallest cell, at chemical potentials midway between those of the film's equilibria with its two neighbouring solids. In rev-vdW-DF2's tests of this slab with Cl, CO and an adatom, a finer k-mesh than the energies' moved an energy of adsorption by up to 0.07 eV (5.8%), a wider cell (where the site was the same) by 0.02 eV (1.8%), and more held layers by 0.10 eV (8.0%), where the percentages are of those energies' mean size. The film is taken to be this form of the crystal, though it may grow in another, or be amorphous.", "method": "Plane-wave PAW DFT in our DFT code. rev-vdW-DF2 made the structures and vibrations, from starts that learned potentials proposed, and r²SCAN+rVV10, optB88-vdW and RPBE are single points on those structures. optB88-vdW is close kin to rev-vdW-DF2, so their agreement shows little, and RPBE has no dispersion, so it binds large fragments too weakly. A star marks what is adsorbed. Each fragment is alone in its cell on a clean face, where a film that grows is crowded and rough. Energies are electronic, with no zero-point energy unless they say so. The slab is Al80Cu30, with its lowest 60 atoms held, in a cell of 1.83 nm² by 25 Å, with a dipole correction. Its k-mesh is 2×2 shifted for structures and 3×3 for energies, which are extrapolated from a Gaussian smearing of 0.2 eV. Each energy had a search for lower electronic states. rev-vdW-DF2's also tested for a magnet, and the other methods have spin only where it found one. Wavenumbers are with the slab held still, so by the reduced mass the stretch of a bond to one of its atoms is too low, by up to about half where that atom is much the lighter. Reactants and products are each at their lowest found, and apart, from runs that aren't among those timed here. For a metal complex that any cycle doses, a whole silane, H2, O2, O3 and N2O, that is only among the forms in which it lands from the gas. Free molecules and solids were relaxed in rev-vdW-DF2 too, in cells and meshes of their own, and each method has one cutoff for them and the slab. Atoms count as bonded within 1.22 times the sum of their covalent radii plus 0.1 Å, and hollows of different stacking aren't told apart.", "search": "The learned potential PET-MAD began 18 scans and 40 guesses with the bonds half made, and refined the lowest, which it also tried at 24 other places. Another learned potential climbed from 32 copies of the lowest tops. A second search began from a low pose of Cu(dmap)2* that DFT had relaxed, and DFT also tried pulling that apart. DFT tried 2 of the lowest paths, and a lower one may exist. Moves between sites and conformers are taken to be faster than the step. One calculator jumped between all these structures, which is the likely cause of any warning on its trajectory's energy.", "known_errors": ["Against 15 barriers of small molecules on Ru, Rh, Ir and NiAl, derived from measurements (three are those of functionals that match molecular beams, one of them RPBE), the mean absolute error was 0.41 eV (46% of the mean size) in rev-vdW-DF2, 0.50 (55%) in r²SCAN+rVV10, 0.35 (39%) in optB88-vdW and 0.16 (18%) in RPBE. On average rev-vdW-DF2 put the 7 from the gas 0.56 eV (77%) too low, the 5 splittings on the surface 0.29 eV (31%) too low and the 3 recombinations 0.28 eV (22%) too high. In rev-vdW-DF2, 29 differences between them of over 0.2 eV (0.87 on average) were 58% off, and 86% had the right sign. So rev-vdW-DF2 missed our pass mark (0.2 eV and 25%, with differences under 50% off and 85% right in sign). RPBE met it. Trends between faces are barely tested. No measured case had a halogen, a precursor or a large ligand, or was on Mo or a silicide.", "In all 26 whole reactions that were checked against tabulated enthalpies (of metal halides, carbonyls and RuO₄), all four methods put the way from the gaseous precursor to the film too far uphill, by a mean 1.6 to 1.9 eV a molecule (47% to 57% of the mean size). Their spread doesn't show this error, and how it's shared among the steps is unknown.", "A random 162 steps were searched again on PET-MAD alone, about three times as hard and from another seed. In rev-vdW-DF2 its top was over 0.1 eV lower (about 14% of a typical barrier) in 24, and that much higher in 11. Only 10 of the lower ones were converged saddles that lead to the products, and those were at most 0.5 eV lower.", "As a test of the program alone, VASP made r²SCAN+rVV10 single points on the same structures for 1099 steps of smaller fragments without spin. Its barriers differed from our DFT code's by a mean 0.004 eV (0.6% of their mean size), and by at most 0.03."], "outcome": "The top is a saddle that was converged on DFT's forces, with a negative curvature along its mode. DFT relaxations from its two sides gave the structures before and after it. Those could stop at 0.05 eV/Å, so either may be a shelf and no true minimum.", "top_above_the_reactants_eV": {"rev-vdW-DF2": 1.51, "r²SCAN+rVV10": 1.81, "optB88-vdW": 1.43, "RPBE": 1.34, "range": "0.47 eV, 31% of their mean size (0.38 eV without RPBE)"}, "top_above_the_free_molecule_eV": {"rev-vdW-DF2": -3.34, "r²SCAN+rVV10": -3.24, "optB88-vdW": -3.59, "RPBE": -1.3, "range": "2.29 eV, 80% of their mean size (0.35 eV without RPBE)", "signs": "agree"}, "reaction_energy_eV": {"rev-vdW-DF2": 0.27, "r²SCAN+rVV10": 0.46, "optB88-vdW": 0.16, "RPBE": 0.36, "range": "0.30 eV, 96% of their mean size (0.30 eV without RPBE)", "signs": "agree"}, "rates": {"about": "By transition-state theory, at kT/h over the highest in free energy of the top and the two sides, with no tunnelling, diffusion or count of equivalent paths. Where two fragments meet, a constant is per site, and is to be multiplied by both coverages. The adsorbate's atoms vibrate harmonically on a rigid slab, with imaginary modes and those under 50 cm⁻¹ raised to that, which understates the entropy of what is loosely bound.", "°C": [200, 300, 400], "forward": {"rev-vdW-DF2_zero_point_change_to_the_top_eV": -0.24, "rev-vdW-DF2_prefactor_over_the_top_at_300_°C_per_s": "5.2e+13", "log10_rate_constant_per_s": {"rev-vdW-DF2": [0.1, 2.6, 4.3], "r²SCAN+rVV10": [-3.2, -0.1, 2.0], "optB88-vdW": [0.9, 3.2, 4.9], "RPBE": [1.8, 4.0, 5.5], "range": [5.0, 4.1, 3.5], "range_without_RPBE": [4.1, 3.3, 2.9]}}, "backward": {"rev-vdW-DF2_zero_point_change_to_the_top_eV": -0.05, "rev-vdW-DF2_prefactor_over_the_top_at_300_°C_per_s": "1.2e+14", "log10_rate_constant_per_s": {"rev-vdW-DF2": [1.4, 3.7, 5.2], "r²SCAN+rVV10": [0.1, 2.6, 4.3], "optB88-vdW": [1.0, 3.3, 5.0], "RPBE": [4.1, 5.9, 7.1], "range": [4.0, 3.3, 2.8], "range_without_RPBE": [1.3, 1.1, 0.9]}}, "from_the_gas": {"about": "Of an ideal gas that is trapped at every collision, and then either leaves or takes this step, on 15 sites a nm².", "collisions_per_site_and_s_at_10_Pa": [4900.0, 4500.0, 4100.0], "log10_chance_per_collision": {"rev-vdW-DF2": [0.0, 0.0, 0.0], "r²SCAN+rVV10": [0.0, 0.0, 0.0], "optB88-vdW": [0.0, 0.0, 0.0], "RPBE": [0.0, 0.0, 0.0], "range": [0.0, 0.0, 0.0], "range_without_RPBE": [0.0, 0.0, 0.0]}}}, "in_rev-vdW-DF2": {"apart": {"Cu(dmap)2*": "Cu to 4 Al and 1 Cu; O to 1 Al; N to 1 Al; O to 2 Al", "Cu(CH3N(CH3)CH2C(CH3)O)(dmap)*": "Cu to 4 Al and 1 Cu; O to 1 Al; N to 1 Al; C to 1 Al; O to 2 Al", "H*": "H to 1 Al"}, "along_the_path": {"before": {"eV_against_the_top_on_the_structures_mesh": -1.25, "parting_C6–H7_Å": 1.11, "bonded": "Cu to 3 Al; O to 1 Al (×2); N to 1 Al"}, "top": {"eV_against_the_top_on_the_structures_mesh": 0.0, "parting_C6–H7_Å": 1.97, "bonded": "Cu to 3 Al; H to 2 Al; O to 1 Al (×2); N to 1 Al"}, "after": {"eV_against_the_top_on_the_structures_mesh": -0.03, "parting_C6–H7_Å": 2.42, "bonded": "Cu to 3 Al; H to 2 Al; O to 1 Al (×2); N to 1 Al"}}, "at_the_top": {"bonds_to_the_slab_Å": {"Cu1–Al(s)": [2.36, 2.49, 2.61], "H7–Al(s)": [1.78, 1.92], "O8–Al(s)": [1.85], "N12–Al(s)": [2.18], "O27–Al(s)": [1.8]}, "own_bonds_Å": {"C2–C6": 1.49, "C6–O8": 1.32, "C6–C9": 1.5, "C9–N12": 1.51, "N12–C13": 1.48, "N12–C17": 1.48, "C21–C25": 1.53, "C25–O27": 1.42, "C25–C28": 1.53, "Cu1–N31": 2.05, "C28–N31": 1.49, "N31–C32": 1.48, "N31–C36": 1.48}, "bader_charge_e": -2.86, "bader_charges_e": {"Cu1": -0.54, "C2": 0.02, "C6": 0.61, "O8": -1.33, "C9": 0.25, "N12": -1.08, "C13": 0.28, "C17": 0.27, "C21": 0.01, "C25": 0.55, "O27": -1.34, "C28": 0.3, "N31": -0.95, "C32": 0.29, "C36": 0.31}, "work_function_eV": {"clean": 4.06, "with_it": 2.82}, "largest_move_of_a_slab_atom_Å": 0.7, "wavenumbers_cm-1": "310i 45 53 54 68 77 84 95 107 117 128 134 140 152 166 180 183 194 223 226 243 255 268 272 292 296 319 322 327 354 405 412 440 453 468 486 507 543 556 649 774 789 824 852 860 892 897 934 938 980 987 990 997 1004 1057 1066 1068 1085 1107 1112 1138 1158 1169 1170 1198 1220 1222 1226 1269 1289 1311 1314 1326 1342 1349 1356 1376 1390 1401 1404 1407 1415 1418 1424 1424 1427 1430 1431 1436 1437 1441 1449 1451 1452 2821 2830 2864 2877 2882 2888 2893 2899 2908 2926 2964 2970 2989 2994 2996 2997 3000 3003 3019 3025 3033 3033 3036", "structure_Å": "Cu1 0.00 0.00 1.87; C2 3.94 -0.59 3.38; H3 3.38 0.17 3.96; H4 4.61 -1.13 4.06; H5 4.55 -0.01 2.66; C6 3.00 -1.50 2.66; H7 4.06 -2.02 1.08; O8 2.11 -0.89 1.89; C9 2.68 -2.87 3.15; H10 2.78 -2.94 4.25; H11 1.64 -3.11 2.86; N12 3.54 -3.98 2.58; C13 3.04 -5.26 3.12; H14 3.09 -5.23 4.23; H15 3.64 -6.09 2.75; H16 2.00 -5.41 2.81; C17 4.95 -3.82 3.02; H18 5.36 -2.88 2.63; H19 5.54 -4.65 2.62; H20 5.01 -3.81 4.12; C21 -1.99 -3.76 3.72; H22 -2.78 -3.63 4.47; H23 -1.11 -4.23 4.20; H24 -2.35 -4.45 2.94; C25 -1.59 -2.42 3.09; H26 -2.50 -1.97 2.64; O27 -0.60 -2.60 2.09; C28 -1.04 -1.49 4.17; H29 -0.05 -1.89 4.47; H30 -1.70 -1.51 5.06; N31 -0.84 -0.08 3.74; C32 -2.13 0.63 3.70; H33 -1.97 1.67 3.37; H34 -2.60 0.65 4.71; H35 -2.81 0.15 2.99; C36 0.06 0.60 4.70; H37 -0.37 0.58 5.72; H38 1.03 0.09 4.71; H39 0.20 1.64 4.39; Al(s) 0.84 1.87 0.27; Al(s) -1.24 -0.12 -0.13; Al(s) 1.48 -1.02 0.15; Al(s) 3.51 -3.73 0.41; Al(s) 4.50 -0.89 -0.23; Al(s) -0.82 -3.19 0.40"}}, "notes": ["Whatever has over nine atoms other than H is in a wider cell than the rest. Each energy is taken against its own cell's clean slab."], "doubts": ["Some of these results are doubtful; see the notes after them."], "notes_on_the_results": {"doubts": ["Cu(dmap)2* is 0.27 eV higher in rev-vdW-DF2 in the lowest pose found with no bond past the usual limit.", "Cu(CH3N(CH3)CH2C(CH3)O)(dmap)* is 0.19 eV higher in rev-vdW-DF2 in the lowest pose found with no bond past the usual limit."]}, "run_times": ["a search for a fragment's poses with the learned potential PET-MAD (149 atoms): 1,717 s on 16 vCPUs (AMD EPYC).", "a search for a step's saddles with the learned potential PET-MAD, 2 runs (149 atoms): 2,072 to 2,876 s each on 16 vCPUs (Intel Xeon).", "rev-vdW-DF2 search for a saddle and its ends in our DFT code, with the learned potential PET-MAD choosing the steps, 4 runs (149 atoms): 399 to 2,921 s each on 16 vCPUs (AMD EPYC, Intel Xeon).", "rev-vdW-DF2 relaxation of a slab in our DFT code (110 atoms): 31 s on 16 vCPUs (AMD EPYC).", "rev-vdW-DF2 single point on a slab in our DFT code, with a search for lower electronic states, 3 runs (110 to 149 atoms): 31 to 448 s each on 16 vCPUs (AMD EPYC).", "r²SCAN+rVV10 single point on a slab in our DFT code, with a search for lower electronic states, 2 runs (110 to 149 atoms): 165 to 255 s each on 16 vCPUs (AMD EPYC).", "optB88-vdW single point on a slab in our DFT code, with a search for lower electronic states, 2 runs (110 to 149 atoms): 66 to 240 s each on 16 vCPUs (AMD EPYC, Intel Xeon).", "RPBE single point on a slab in our DFT code, with a search for lower electronic states, 2 runs (110 to 149 atoms): 41 to 94 s each on 16 vCPUs (AMD EPYC).", "searches for saddles and their ends with a learned potential, and not DFT (149 atoms): 36 s on one shared H100.", "rev-vdW-DF2 force constants of an adsorbate by finite differences in our DFT code, 7 runs (149 atoms): 885 to 2,192 s each on 16 vCPUs (AMD EPYC, Intel Xeon)."]}